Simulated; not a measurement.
{"formula": "KAuS5", "space_group": "Ibam", "property": "point defect", "of": {"defect": "N on S's site", "site": ["S", "8j", 0.0669, 0.161, 0]}, "method": {"name": "r²SCAN supercell at one k-point, searched from several starting structures in PBEsol, corrected for its size, and set against HSE06's band edges", "program": "VASP 6.6.1, with our DFT code for the band edges and the permittivity, and pydefect 0.10.1 for the correction", "known_error": "Twenty-four acceptors' levels were 0.26 eV from measured ones on average, and mostly too deep; formation energies were 0.5 eV off for Schottky and Frenkel pairs, nearly all in halides, and a like calculation of neutral oxygen vacancies was 0.8 eV off."}, "notes": ["Charges from +1 to −1 were calculated, in a supercell of 56 atoms whose images lie 10.4 Å apart. There, at one mean-value k-point, away from Γ, VASP relaxed twelve defect structures with PBEsol, and then, with r²SCAN, the best at each charge that the defect held. A relaxation stops, often at its first step in the second functional, once it is predicted to gain under 4 meV more in the first or 8 meV in the second, and that gain is counted. One that runs out of steps may have up to 50 meV left. The size correction (after Kumagai and Oba) uses a static permittivity of 5.6 to 8.1 by axis. Of three sites it is on the one that is lowest at a charge of −1, by 0.06 and 0.48 eV in PBEsol. Its other charges were started only there, and on another site its levels may differ.", "N₂ is taken as no richer than at 1000 K and 1 bar, and all else is at 0 K.", "The remaining notes are on the crystal's structure and ground state.", "The gap in r²SCAN is typically 20 to 30% too narrow, by our tests."], "caution": "Some of these results are doubtful; see the notes after them.", "values": {"host_band_gap_eV": 2.62, "stable_charges": [1, 0, -1], "transition_levels": [{"charges": "+1/0", "above_valence_band_eV": 0.97, "below_conduction_band_eV": 1.65}, {"charges": "0/-1", "above_valence_band_eV": 1.58, "below_conduction_band_eV": 1.04}], "formation_energy_with_fermi_level_at_valence_band_top_eV": {"+1": 1.86, "0": 2.83, "-1": 4.41}, "formation_energy_with_fermi_level_in_mid_gap_eV": 2.83, "growth_for_these_energies": {"favours_the_defect": "most", "chemical_potentials_from_elements_at_0_K_eV": {"N": -1.03, "S": -0.02}, "in_equilibrium_with": ["N₂ gas at 1000 K and 1 bar", "solid KAuS₂ (structure by analogy)"]}, "unpaired_electrons": {"+1": 0, "0": 1, "-1": 0}, "capture_of_a_carrier": {"charge_before": -1, "captures": "hole", "zero_phonon_line_eV": 1.58, "relaxation_energy_eV": 0.65, "mean_phonon_energy_meV": 39, "huang_rhys_factor": null, "classical_barrier_to_nonradiative_capture_eV": 0.33, "emission_peak_if_radiative_eV": 0.93, "emission_width_at_300_K_eV": 0.47}}, "structure": {"cell": {"a": 8.463, "b": 10.869, "c": 15.601}, "sites": [["K", "4a", 0, 0, 0.25], ["K", "4d", 0.5, 0, 0], ["Au", "8g", 0, 0.3633, 0.25], ["S", "8j", 0.0669, 0.161, 0], ["S", "16k", 0.2006, 0.3608, 0.1493], ["S", "16k", 0.2086, 0.1795, 0.1072]], "relaxed_in": "r²SCAN", "starting_structure": "a measured one from the Crystallography Open Database"}, "ground_state": {"method": "r²SCAN", "program": "our DFT code", "energy_above_hull_meV_per_atom": 0, "magnetic_order": "none"}, "notes_on_the_results": {"notes": ["Aligned by the mean electrostatic potential, HSE06's valence-band top lies 0.36 eV below r²SCAN's, and its conduction-band bottom 0.26 eV above r²SCAN's, whose gap is 2.00 eV with the supercell's settings. These values leave out spin–orbit coupling, which narrows the ground state's gap by 0.06 eV. Unless it is said below, a deep level stays put while those edges move, so its depth changes by that edge's shift.", "At a charge of −1, it has 2 S at 1.68 Å, where S had 2 S at 2.07 Å, and lies 0.4 Å off the site. At a charge of 0, with one unpaired electron and 84% of the atoms' spin on one N and two S, it has 2 S at 1.61 Å, where S had 2 S at 2.07 Å, and lies 0.8 Å off the site. At a charge of +1, it has 2 S at 1.56 Å, where S had 2 S at 2.07 Å, and lies 1.1 Å off the site.", "At a charge of −1 the defect can capture a hole from the valence-band top, which frees 1.58 eV. The atoms then move, by 6.9 amu^½ Å in mass-weighted distance, and give 0.65 eV to phonons, so the emission peaks at 0.93 eV. Of that relaxation, 0.10 eV is the correction for the cell's size, mostly for the ions' polarisation beyond it. The motion and its forces are only those within the cell. By the forces that set off that motion, the phonons' mean energy is 39 meV, and so the Huang–Rhys factor is 17. That makes the band 0.38 eV wide at half its height in the cold, and 0.47 eV at 300 K. The two states' parabolas cross 0.33 eV up, which is the classical barrier to capture without light. Any error in HSE06's gap passes into these energies. Stiff modes rule the phonons' mean energy, and far softer ones the atoms' motion, so that Huang–Rhys factor can't be trusted. In our tests in GaN, this method's emission peaks were 0.15 to 0.9 eV too low.", "Only the nearest neighbours are listed, so longer bonds may be left out. HSE06 often makes so wide a gap too narrow, by a few tenths of an eV or, in the widest, by over 2 eV, so levels may lie further from one edge or both than is given, and one just inside the true gap may be missed. The edges' error also passes into the formation energies of charged states, and of those with a shallow or localised carrier."]}, "run_times": {"this_property": ["Our DFT code, r²SCAN single point (28 atoms, 16 k-points): 8 s on 4 vCPUs (AMD EPYC).", "Our DFT code, HSE06 single point (28 atoms, 16 k-points): 84 s on 32 vCPUs (Intel Xeon).", "Our DFT code, r²SCAN single point with band energies (28 atoms, 36 k-points, bands at 4 k-points): 13 s on 16 vCPUs (Intel Xeon).", "Our DFT code, r²SCAN DFPT Γ-point phonons, permittivity and Born charges with their ground state (28 atoms, 24 k-points, further k-points of its own for the field's response): 2.3 min on 16 vCPUs (AMD EPYC).", "pydefect, finite-size charge corrections, 12 runs: 2 to 3 s each on 4 vCPUs, summing to 25 s.", "Its runs, timed or not, include those on the perfect crystal, and any on an element, but not those behind its hull of competing phases."]}}